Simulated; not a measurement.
{"formula": "RbBaHgBi", "space_group": "F-43m", "property": "refractive index and optical absorption", "method": {"name": "r²SCAN+rVV10 by independent particles, moved to HSE06's gap, without excitons, local fields, phonons or spin–orbit coupling", "program": "dft", "known_error": "In our test on PbTe, whose gap spin–orbit coupling nearly closes, this method falsely made it a solar cell of 28% efficiency."}, "notes": ["The onsets share the error of HSE06's gap. In our tests on 56 compounds of Tl, Pb or Bi, HSE06 without spin–orbit coupling missed the measured gap by 0.5 eV on average, and was usually too wide.", "Coordinates of k are in the reciprocal axes of the conventional cell.", "The remaining notes are on the crystal's structure and ground state.", "The ground state's two gaps alone don't show whether spin–orbit coupling has inverted the bands.", "Without spin–orbit coupling, the gap in r²SCAN+rVV10 of a compound of Pb, Bi or Po can be far wider than the real one, as it is in PbTe and Bi₂Te₃.", "With spin–orbit coupling a gap in r²SCAN+rVV10 is usually too narrow, unless the bands are inverted, so it needn't be nearer the real one than the gap without."], "caution": "Some of these results are doubtful; see the notes after them.", "values": {"refractive_index_at_long_wavelengths": 3.86, "electronic_permittivity": 14.9, "refractive_index_at_589_nm": 4.66, "abbe_number": null, "onset_of_direct_absorption_at_1_per_μm_eV": 1.43, "onset_above_band_gap_eV": 0.4, "onset_of_direct_absorption_at_10_per_μm_eV": 1.43, "direct_absorption_at_589_nm_per_μm": 85, "efficiency_of_an_ideal_solar_cell_0.5_μm_thick_by_direct_absorption_percent": 21.3}, "structure": {"cell": {"a": 8.462}, "sites": [["Rb", "4a", 0, 0, 0], ["Ba", "4b", 0.5, 0.5, 0.5], ["Hg", "4c", 0.25, 0.25, 0.25], ["Bi", "4d", 0.75, 0.75, 0.75]], "relaxed_in": "r²SCAN+rVV10", "starting_structure": "a calculated one from the Open Quantum Materials Database"}, "ground_state": {"method": "r²SCAN+rVV10", "program": "dft", "energy_above_hull_meV_per_atom": 9, "magnetic_order": "none"}, "notes_on_the_results": {"notes": ["Spin–orbit coupling takes much of HSE06's least direct gap, so this spectrum, which lacks it, may be far from the real one.", "Every transition is moved up by 0.17 eV, which makes the least direct gap 1.43 eV, as in HSE06. The band gap in HSE06 is 1.03 eV, and without phonons nothing is absorbed between the two.", "The transition across r²SCAN+rVV10's least direct gap, at a point near k = (0.44, 0, 0), is allowed: its Kane energy 2|p|²/m is 5.19 eV, as a mean over polarisations.", "Up to 8 eV, the mean ε₂, smoothed by 0.1 eV, has peaks of 28 at 1.6 eV, 30 at 2.1 eV and 6.4 at 6.1 eV.", "Light of 589 nm lies above the direct gap, so the index there is the real part of a complex one, which we haven't tested and which can change fast with the wavelength. The index doesn't rise from 656 nm to 486, where it is 4.33 and 2.62, so it has no Abbe number.", "Sunlight (AM1.5G) offers 46.7 mA/cm² above the band gap of 1.03 eV, of which a film 500 nm thick on a mirror, with no reflection at its front, absorbs 31.8 by direct transitions. With only the radiative loss of a perfect absorber with that gap, a film's efficiency would be 21.3%. With so indirect a gap a real film also absorbs with a phonon's help, as silicon does, and could be far more efficient.", "Spin–orbit coupling, which is left out, narrows the least direct gap by 0.64 eV, and may move the onsets by as much. A solar cell's efficiency could be far from this one."]}, "run_times": {"this_property": ["HSE06 single point with band energies (4 atoms, 5×5×5 k-mesh, bands at 4 k-points): 9 s on 16 vCPUs (AMD EPYC).", "r²SCAN+rVV10 single point with independent-particle optics (4 atoms, 5×5×5 k-mesh, 59 bands, k·p interpolation between the k-points): 17 s on 4 vCPUs (AMD EPYC).", "r²SCAN+rVV10 single point with independent-particle optics (4 atoms, 5×5×5 k-mesh, 1 k-point for the optics, 13 empty bands): 10 s on 4 vCPUs (AMD EPYC).", "Together these used 4.2 vCPU-minutes."]}}